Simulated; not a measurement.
{"formula": "Na(ClO2)F2", "space_group": "Cmcm", "property": "refractive index and optical absorption", "method": {"name": "r²SCAN by independent particles, moved to HSE06's gap, without excitons, local fields, phonons or spin–orbit coupling", "program": "dft", "known_error": "In our tests on 54 crystals with direct gaps over 1.2 eV, it missed the refractive index measured below the gap by 3% on average, while Abbe numbers were about a quarter too high, and absorption near the edge was often only half the measured."}, "notes": ["Local fields, which are strong in a molecule or a molecular ion, would lower the index most along its bonds, and can halve the birefringence.", "Coordinates of k are in the reciprocal axes of the conventional cell.", "The remaining notes are on the crystal's structure and ground state.", "The gap of a halide in r²SCAN is typically 25 to 35% too narrow, by our tests."], "structure": {"cell": {"a": 6.746, "b": 7.724, "c": 6.94}, "sites": [["Na", "4a", 0, 0, 0], ["Cl", "4c", 0, 0.4155, 0.25], ["O", "8f", 0, 0.314, 0.077], ["F", "8g", 0.2092, 0.9614, 0.25]], "relaxed_in": "r²SCAN", "starting_structure": "a calculated one from the Alexandria database"}, "values": {"refractive_index_at_long_wavelengths": 1.61, "electronic_permittivity": 2.6, "refractive_index_at_589_nm": 1.65, "refractive_index_at_589_nm_by_polarisation": {"along a": 1.82, "along b": 1.46, "along c": 1.64}, "birefringence_at_long_wavelengths": 0.318, "birefringence_at_589_nm": 0.367, "abbe_number": 24, "onset_of_direct_absorption_at_1_per_μm_eV": 5.0, "onset_above_band_gap_eV": 0.02, "onset_of_direct_absorption_at_10_per_μm_eV": 5.03, "direct_absorption_at_589_nm_per_μm": 0, "efficiency_of_an_ideal_solar_cell_0.5_μm_thick_by_direct_absorption_percent": 0.0}, "ground_state": {"method": "r²SCAN", "program": "dft", "energy_above_hull_meV_per_atom": 39, "magnetic_order": "none"}, "notes_on_the_results": {"notes": ["Every transition is moved up by 1.18 eV, which makes the least direct gap 4.98 eV, as in HSE06. That is also its band gap.", "The transition across r²SCAN's least direct gap, at the zone-boundary point k = (0.5, 0.5, 0), is forbidden or nearly so: its Kane energy 2|p|²/m is under 0.01 eV. The first transition at that point whose mean Kane energy is 1 eV or more lies 0.09 eV higher. But absorption is strong just above that gap, so the transition across the least direct gap doesn't describe the edge.", "Some polarisation reaches 1 per μm at 4.99 eV, and at 5.77 eV all of them do, a spread of 0.78 eV. By axis, it is first reached at 4.99 eV along a, 5.02 eV along b and 5.77 eV along c.", "Up to 12 eV, the mean ε₂, smoothed by 0.1 eV, has 8 peaks, of which the lowest in energy and the most prominent are 4.9 at 5.1 eV, 3.1 at 6.0 eV, 3.2 at 7.7 eV and 1.9 at 9.7 eV.", "The onsets share the error of HSE06's gap. In our tests on crystals other than halides to which it gave 4 to 6 eV, HSE06 missed 14 measured band gaps by 0.4 eV on average, nearly always too narrow, and 28 edges of absorption by as much, either way."]}, "run_times": {"this_property": ["HSE06 single point with band energies (12 atoms, 32 k-points, bands at 3 k-points): 24 s on 16 vCPUs (Intel Xeon).", "r²SCAN single point with independent-particle optics (12 atoms, 108 k-points, 81 bands, k·p interpolation between the k-points): 49 s on 4 vCPUs (Intel Xeon).", "r²SCAN single point with independent-particle optics (12 atoms, 108 k-points, 1 k-point for the optics, 22 empty bands): 18 s on 4 vCPUs (Intel Xeon).", "Together these used 11 vCPU-minutes."]}}